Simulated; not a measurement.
{"formula": "Zn2Ge2As3P", "space_group": "C2", "property": "point defect", "of": {"defect": "Ce on Zn's site"}, "method": {"name": "HSE06 supercell at one k-point, with the atoms held where r²SCAN left them after a search in PBEsol, and corrected for its size", "program": "VASP 6.6.1, with our DFT code for the band gap and the permittivities, and pydefect 0.10.1 for the correction", "known_error": "Levels of a 4f shell weren't checked against measurement, but in r²SCAN Eu's lay 1.1 and 2.9 eV nearer the valence band, in two crystals, than an empirical model of spectra puts them."}, "notes": ["Charges from +2 to −4 were calculated, in a supercell of 48 atoms whose images lie 10.5 Å apart. There, at one mean-value k-point, away from Γ, VASP relaxed 28 defect structures with PBEsol, and then, with r²SCAN, the best at each charge that the defect held. A relaxation stops, often at its first step in the second functional, once it is predicted to gain under 4 meV more in the first or 8 meV in the second, and that gain is counted. One that runs out of steps may have up to 50 meV left. The size correction (after Kumagai and Oba) uses a static permittivity of 14.0 to 14.5 by axis.", "Where Ce has a partly filled d or f shell, its levels are less sure, since its structures and spins are r²SCAN's, and a hybrid too can misplace such a shell. Spin–orbit coupling is left out, though it is strong in the f shell of Ce.", "Only the nearest neighbours are listed, so longer bonds may be left out."], "caution": "Some of these results are doubtful; see the notes after them.", "structure": {"cell": {"a": 12.393, "b": 5.625, "c": 5.605, "beta": 116.63}, "sites": [["Zn", "4c", 0.1208, 0, 0.8612], ["Ge", "4c", 0.1236, 0.4862, 0.3786], ["As", "2a", 0, 0.7392, 0], ["As", "4c", 0.2499, 0.2404, 0.2488], ["P", "2b", 0, 0.2484, 0.5]], "relaxed_in": "r²SCAN", "starting_structure": "a calculated one from the Open Quantum Materials Database"}, "values": {"host_band_gap_eV": 1.35, "stable_charges": null, "transition_levels": [{"charges": "+1/-1", "above_valence_band_eV": null, "below_conduction_band_eV": null}]}, "ground_state": {"method": "r²SCAN", "program": "our DFT code", "energy_above_hull_meV_per_atom": 3, "magnetic_order": "none"}, "notes_on_the_results": {"notes": ["VASP then ran HSE06 on four of the defect's structures and on the perfect cell, with the atoms held. Those are the states that were stable in r²SCAN or might become so, and the hybrid hasn't tested any other charge. The valence-band top is the perfect cell's highest level, moved by r²SCAN's step from its k-point to the true top, and the gap of 1.4 eV is HSE06's by our DFT code.", "As the Fermi level rises through the gap, the defect's charge seems to go from +1 to −1. (+1/−1) isn't settled: at a charge of 0, a further electron may well be held like the one before it, but this method can't show by how much. Whatever that state's energy, the charges +1 and −1 cross 1.23 eV above the valence-band top and 0.12 eV below the conduction-band bottom, so the donor level is at least that deep. The charge of −1 may not be stable at all, since the state at a charge of 0 may lie lower.", "Counting from the valence-band top, the study from r²SCAN's energies, in the same gap, has (+1/−1) unsettled at 1.08 eV. Not all of that study's levels are settled.", "At a charge of +1, with one unpaired electron and 98% of the atoms' spin on one Ce, it has 1 P at 2.70 Å, 3 As at 2.80 to 3.18 Å and 1 Zn at 3.17 Å, where Zn had 1 P at 2.36 Å and 3 As at 2.45 Å, and lies 1.0 Å off the site. At a charge of −1, with one unpaired electron and 97% of the atoms' spin on one Ce, it has 1 P at 2.79 Å, 5 As at 2.81 to 3.53 Å, 1 Ge at 2.90 Å and 1 Zn at 3.40 Å, where Zn had 1 P at 2.36 Å and 3 As at 2.45 Å, and lies 1.2 Å off the site, and one As atom has moved 1.3 Å away from the defect's site.", "These further numbers aren't settled. By HSE06's own states, at +2, +1, 0 and −1, (+1/0) lies 0.82 eV inside the conduction band.", "The remaining notes are on the crystal's structure and ground state.", "At its size, the gap in r²SCAN is typically 20 to 40% too narrow, by our tests, and can be under half the real one."]}, "run_times": {"this_property": ["Our DFT code, r²SCAN single point (8 atoms, 48 k-points): 7 s on 4 vCPUs (AMD EPYC).", "Our DFT code, HSE06 single point with band energies (8 atoms, 5×5×5 k-mesh, bands at 3 k-points): 2.2 min on 16 vCPUs (AMD EPYC).", "Our DFT code, r²SCAN single point with band energies (8 atoms, 5×5×5 k-mesh, bands at 4 k-points): 10 s on 4 vCPUs (AMD EPYC).", "Our DFT code, r²SCAN DFPT Γ-point phonons, permittivity and Born charges with their ground state (8 atoms, 128 k-points, 432-point k-mesh for the density and further k-points of its own for the field's response): 2.5 min on 16 vCPUs (AMD EPYC).", "pydefect, finite-size charge corrections, 32 runs: 2 to 3 s each on 4 vCPUs, summing to 68 s.", "Its runs, timed or not, include those on the perfect crystal, and the semilocal search for the defect's structures."]}}